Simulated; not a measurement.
{"formula": "Na2Se2", "space_group": "P6_3/mmc", "property": "large polarons", "method": {"name": "r²SCAN+rVV10, by Fröhlich's model and Feynman's solution of it, from the band masses, the Born charges and the vibrations at Γ, with the response to a field in r²SCAN", "program": "dft", "known_error": "In our tests on six simple semiconductors and halides, the electrons' coupling lay within 20% of the value that follows from measurements in five (listed by Devreese, arXiv:cond-mat/0004497) and was half of it in CuCl (whose measured phonon we took from memory), and holes, edges of d or f bands and compounds of Pb, Bi or Po weren't tested."}, "notes": ["Spin–orbit coupling is left out. Where an edge is made of the levels of Se, other than s levels, it can change that carrier's mass severalfold, and the other values change with the mass.", "Masses are in electron masses, at the polar phonons' energy from each band edge, and α is the Fröhlich coupling. The model leaves out short-range forces, which can trap a carrier whatever its α."], "caution": "Some of these results are doubtful; see the notes after them.", "values": {"electron_frohlich_coupling": 1.02, "electron_polaron_binding_meV": 24, "electron_polaron_mass_m_e": 0.4, "hole_frohlich_coupling": 2.32, "hole_polaron_binding_meV": 57, "hole_polaron_mass_m_e": null, "mean_longitudinal_polar_phonon_meV": 23}, "structure": {"cell": {"a": 4.626, "c": 10.668}, "sites": [["Na", "2a", 0, 0, 0], ["Na", "2c", "1/3", "2/3", 0.25], ["Se", "4f", "1/3", "2/3", 0.6354]], "relaxed_in": "r²SCAN+rVV10", "starting_structure": "a calculated one from the Materials Project"}, "ground_state": {"method": "r²SCAN+rVV10", "program": "dft", "energy_above_hull_meV_per_atom": 0, "magnetic_order": "none"}, "notes_on_the_results": {"notes": ["ε∞ is 5.06 and ε₀ is 7.96, and 1/ε∞ − 1/ε₀, as a mean over directions, is 0.0728. The longitudinal polar modes that screen most lie between 16 and 27 meV.", "Electrons, at Γ: the conductivity mass is 0.34, and α uses ⟨√m⟩² = 0.33. Summed over the polar modes, α is 1.02, and with a mean phonon of 23 meV the length √(ħ/2mω) is 22.3 Å. The polaron is bound by 24.1 meV, and its mass is 0.40.", "Holes, at Γ: the conductivity mass is 2.0, and α uses ⟨√m⟩² = 1.7, over 2 bands. Summed over the polar modes, α is 2.32, and with a mean phonon of 24 meV the length √(ħ/2mω) is 9.8 Å. The polaron is bound by 56.8 meV, and its mass is 3.8. With the band's anisotropy, the coupling adds to the polaron's mass, to first order, as α = 3.17 would in a round band. The bands' mixing, which is left out, would make the polaron heavier. By direction and band, the masses run from about 0.28 to 12 or more, so one mass stands for them only roughly. The band is no ellipsoid, and by a rough estimate its warping could change the polaron's mass by over a fifth. So the polaron's mass counts as no value.", "Each band within 0.12 eV of an edge is calculated out to 0.4 Å⁻¹ from it, and interpolated smoothly between the calculated directions. The conductivity mass is from the carriers' mean squared speed in those bands, by Boltzmann's weights. Their kT is set to two fifths of the phonons' energy, so that a parabolic band's current would be carried at that energy.", "For the coupling and the range of masses, a band is taken as a parabola in each direction, which understates α and the polaron's mass where it flattens further out. Where it doesn't reach the phonons' energy, the parabola is fitted where it comes nearest to that, and is rough. In the coupling, a split-off band counts by its Boltzmann factor at 300 K, or is left out if it's over 0.04 eV away and flat in some direction. A polaron's mass is the conductivity mass times the factor that Feynman's whole solution gives for the ellipsoid that best fits its band.", "With so narrow a calculated gap, ε∞ and a light band's mass can be far off, and the polarons' values with them.", "The remaining notes are on the crystal's structure and ground state.", "Only estimates put some other structures of this formula higher, so one may still be lower. They rest partly on a stored DFT result in the DFT code's r²SCAN, shifted by a fit to the scale of the DFT code's r²SCAN+rVV10, and partly on a structure that a learned potential relaxed, and DFT didn't.", "At its size, the gap in r²SCAN+rVV10 is typically 20 to 40% too narrow, by our tests, and can be under half the real one."]}, "run_times": {"this_property": ["r²SCAN+rVV10 finite-difference Γ-point phonons with their ground state (8 atoms, 147 k-points): 30 s on 16 vCPUs (AMD EPYC).", "r²SCAN DFPT permittivity and Born charges with their ground state (8 atoms, 147 k-points, further k-points of its own for the field's response): 29 s on 16 vCPUs (AMD EPYC).", "r²SCAN+rVV10 single point with band energies (8 atoms, 147 k-points, bands at 42 k-points): 9 s on 4 vCPUs (AMD EPYC).", "Together these used 16 vCPU-minutes."]}}